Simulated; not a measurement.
{"property": "XPS core-level shifts at a defect", "host": "monoclinic ZrO₂", "formula": "ZrO2", "space_group": "P2_1/c", "defect": "Ge on a site of Zr next to a vacancy of O", "symbol": "Ge_Zr–v_O(0)", "charge": 0, "series": ["Core-level shifts of Ge in monoclinic ZrO₂", "Core-level shifts of the host's atoms around a guest on a site of Zr next to a vacancy of O in monoclinic ZrO₂"], "method": "Every value is calculated by DFT, and not measured, in the plane-wave PAW program VASP 6.6.1. The cell has 144 sites, on a lattice from r²SCAN in our DFT code, with one mean-value k-point, a cutoff of 410 eV, a finer grid for the density than usual and the PAW files Ge_d_GW, O and Zr_sv. The start is the lowest state of this charge in an earlier search of many sites, shapes and spins, in r²SCAN and HSE06. Its relaxation is in the meta-GGA r²SCAN, as a closed shell. That state's bonds, charges and core levels are used to choose at most three atoms, within 5.5 Å of the defect. On that structure, r²SCAN, the screened hybrid HSE06 and the GGA PBEsol give each one's binding energy as the difference of two total energies (ΔSCF), without and with a whole core hole. Its electron leaves the cell, the valence electrons relax, and the atoms and the other core electrons are held. The hole has no spin, and there is no spin–orbit coupling. Such an energy holds a constant of the PAW file, so only its shift is given, from a reference in the same supercell. Our own code aligns each cell with the perfect one by its far atoms' core levels, and takes out the potential of a charged defect's images, as Kumagai and Oba's point charges (Phys. Rev. B 89, 195205) in the crystal's calculated static permittivity. Bader charges are from critic2, with the smooth valence density summed in the whole density's basins, so they can differ from all-electron ones. The warm-ups start from neutral atoms' density, which in a charged cell draws a harmless warning from VASP's mixer (BRMIX).", "definitions": "A positive shift is to a higher binding energy. It's that between two peaks of one sample, with one Fermi level, in the limit of few defects. A defect that moves the Fermi level also moves all the peaks together, which isn't counted. A charged defect's own potential is counted, with no screening by free carriers or by a nearby defect of the other sign. The initial-state part is from the Kohn–Sham core level in the ground state, and the screening part is the rest, which is negative where the electrons screen the hole better than at the reference. The final state is the one that an SCF with a closed shell reached, and there are no satellites, widths or intensities. Few atoms lie beside a dilute defect, so a shift doesn't show that its peak could be seen. A small v is a vacancy.", "lab_check": "This method missed its lab check, whose mark was a mean miss of 25%. On 36 shifts of a host's atom with one or two known bonds changed, r²SCAN's mean miss was 0.63 eV, or 56% of the measured shifts' mean size (59% in HSE06 and 52% in PBEsol). Of the 34 that were measured at 0.3 eV or more, it gave 33 the right sign and 1 almost no shift, but it gave the smaller shift of Si–H in silicon the wrong sign. All are lines of O, C, Si, Ge or As, so no metal's line was checked, and none was measured at a lone defect in a bulk crystal. They are of the same bond at a surface, at an interface or in a film, where its strain, screening and charge differ. Our shift was too large in 13 of the 14 where our defect was charged (mostly O–H), and too small in 15 of the 22 where it was neutral. On 6 shifts between two forms of a guest, mostly in heavily doped or implanted samples, r²SCAN's mean miss was 2.55 eV (89%), with every sign right. Most of that miss is from two shifts in SiO₂ between forms of opposite charge, which it made about 2.5 times too large.", "known_error": "In our tests in r²SCAN, a cell about twice as large moved 35 shifts at 16 charged defects by a mean 0.02 eV (1.5% of their mean size) and at most 0.08, and 12 shifts at 6 neutral ones by a mean 0.04 eV (6%) and at most 0.15, at a deep defect in silicon. A cutoff of 600 eV with harder PAW files for the light elements moved 20 shifts by a mean 0.01 eV (0.7%). Like atoms' core levels in the perfect cells differ by up to 0.04 eV, and mostly by under 0.01, so a shift of under 0.1 eV means little. Searching 61 defects again, with three times the random moves, found a lower state at 7 of their 183 stable charges (4%).", "lines": [{"line": "Ge 2p", "atom": "Ge1", "which": "the defect's own Ge", "neighbours_in_r²SCAN": "3 O at 1.90 to 2.03 Å", "Bader_charge_in_r²SCAN_e": 1.36, "against": "the line of Ge_Zr(0) in the same crystal", "shift_eV": {"r²SCAN": -1.18, "HSE06": -1.22, "PBEsol": -1.05}, "agreement_between_methods": "The three methods agree on the sign. They span 0.17 eV, or 15% of their mean size.", "parts_in_r²SCAN_eV": {"initial_state": -1.08, "screening": -0.1}, "alignment_and_images_included_in_r²SCAN_eV": -0.02, "reference_sites_in_r²SCAN": [{"neighbours": "6 O at 1.86 to 2.18 Å", "Bader_charge_e": 2.47}]}, {"line": "O 1s", "atom": "O3", "which": "the O whose bonds the defect changes most, or one of several such, which is on or near a site of its own, 2.0 Å from the nearest part of the defect", "neighbours_in_r²SCAN": "1 Ge at 1.97 Å and 2 Zr at 2.03 to 2.06 Å", "Bader_charge_in_r²SCAN_e": -1.31, "against": "the line of O on the same kind of site in the perfect crystal", "shift_eV": {"r²SCAN": 0.15, "HSE06": 0.13, "PBEsol": 0.14}, "shift_from_the_mean_line_of_all_its_sites_eV": {"r²SCAN": -0.07, "HSE06": -0.12, "PBEsol": -0.08}, "agreement_between_methods": "The three methods agree on the sign. They span 0.02 eV, or 14% of their mean size.", "parts_in_r²SCAN_eV": {"initial_state": 0.22, "screening": -0.07}, "alignment_and_images_included_in_r²SCAN_eV": -0.12, "reference_sites_in_r²SCAN": [{"share": 0.5, "neighbours": "4 Zr at 2.15 to 2.27 Å", "Bader_charge_e": -1.36, "shift_from_the_mean_eV": 0.22}, {"is_this_atom's": true, "share": 0.5, "neighbours": "3 Zr at 2.05 to 2.16 Å", "Bader_charge_e": -1.3, "shift_from_the_mean_eV": -0.22}]}, {"line": "Zr 3d", "atom": "Zr5", "which": "the Zr whose bonds the defect changes most, or one of several such, which is on or near a site of its own, 2.2 Å from the nearest part of the defect", "neighbours_in_r²SCAN": "6 O at 2.02 to 2.17 Å", "Bader_charge_in_r²SCAN_e": 2.63, "against": "the line of Zr in the perfect crystal", "shift_eV": {"r²SCAN": 0.22, "HSE06": 0.26, "PBEsol": 0.21}, "agreement_between_methods": "The three methods agree on the sign. They span 0.05 eV, or 22% of their mean size.", "parts_in_r²SCAN_eV": {"initial_state": 0.27, "screening": -0.05}, "alignment_and_images_included_in_r²SCAN_eV": -0.12, "reference_sites_in_r²SCAN": [{"neighbours": "7 O at 2.05 to 2.27 Å", "Bader_charge_e": 2.67}]}], "structure_in_r²SCAN": {"shape": "One Ge lies 0.39 Å from a 7-fold site of Zr, with 3 O at 1.90 to 2.03 Å. A 3-fold site of O is empty, 1.90 Å from the Ge. The empty site of O is of kind 2 of 2, which has 3 Zr at 2.05 to 2.16 Å in the perfect crystal.", "largest_force_eV_per_Å": 0.04, "triplet_above_the_closed_shell_at_this_structure_and_k_point_eV": 2.56, "nearest_and_most_shifted_atoms": {"columns": "atom, x, y and z (Å from the defect's middle), Bader charge (e), and initial-state shift (eV; Ge 2p, O 1s and Zr 3d) from its own site in the perfect crystal, or for one of the defect's own atoms from its reference", "rows": ["Ge1 0.720 -0.619 0.034 +1.36 -1.08", "O2 -0.105 -2.092 0.895 -1.31 +0.09", "O3 0.104 -1.252 -1.732 -1.31 +0.22", "O4 2.382 -1.527 -0.685 -1.34 +0.15", "Zr5 -1.987 2.287 0.778 +2.63 +0.27", "O6 -2.757 1.086 -0.856 -1.40 +0.51", "Zr7 -1.522 -0.098 -2.090 +2.62 +0.06", "O8 2.227 1.224 -1.033 -1.31 -0.38", "O9 -1.105 1.391 2.471 -1.32 +0.19", "O10 2.226 -1.616 2.019 -1.32 -0.53", "O11 1.786 1.123 1.785 -1.30 -0.56", "O12 -0.280 1.438 -2.604 -1.32 +0.12", "O13 -0.167 3.154 0.894 -1.31 +0.17", "O14 -2.531 -1.583 -0.742 -1.37 +0.11", "Zr15 1.437 -2.672 -2.390 +2.67 -0.04", "O16 -3.505 1.027 1.689 -1.37 +0.04", "Zr17 2.798 -0.034 3.265 +2.67 -0.26", "O18 -2.999 3.692 1.904 -1.35 +0.44", "O19 4.125 1.389 2.540 -1.30 -0.28"]}, "references": {"Ge_Zr(0)": "One Ge lies on a 7-fold site of Zr, with 6 O at 1.86 to 2.18 Å."}, "primitive_cell_Å": ["5.1534 0.0000 -0.0098", "0.0000 5.2249 0.0000", "-0.8617 0.0000 5.2606"], "supercell_matrix": [[-1, -2, -1], [1, -2, 1], [-2, 1, 1]], "nearest_image_Å": 12.5}, "run_times": ["r²SCAN relaxation in VASP, with core levels and a triplet's single point, 2 runs (143 to 144 atoms): 1,302 to 1,751 s each on 16 vCPUs (AMD EPYC).", "r²SCAN relaxation of the perfect cell in VASP, with core levels (144 atoms): 244 s on 16 vCPUs (Intel Xeon).", "r²SCAN single point in VASP, and its Bader charges in critic2, 3 runs (143 to 144 atoms): 326 to 491 s each on 16 vCPUs (AMD EPYC, Intel Xeon).", "r²SCAN single points without a core hole and with each, in VASP, from a semilocal warm-up, 4 runs (143 to 144 atoms): 432 to 1,345 s each on 16 vCPUs (AMD EPYC, Intel Xeon).", "HSE06 single point without a core hole, in VASP, from a semilocal warm-up, 3 runs (143 to 144 atoms): 681 to 1,085 s each on 16 vCPUs (Intel Xeon).", "HSE06 single point with a core hole, in VASP, from a semilocal warm-up, 7 runs (143 to 144 atoms): 877 to 1,643 s each on 16 vCPUs (AMD EPYC, Intel Xeon).", "PBEsol single points without a core hole and with each, in VASP, from a semilocal warm-up, 4 runs (143 to 144 atoms): 310 to 710 s each on 16 vCPUs (AMD EPYC).", "PBEsol single point without a core hole, in VASP, from a semilocal warm-up (144 atoms): 203 s on 16 vCPUs (AMD EPYC)."]}